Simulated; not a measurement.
{"property": "core-level binding energies and their shifts (XPS)", "molecule": "InMe3", "molecule_name": "trimethylindium", "structure_from": "One conformer of a single free molecule, which r²SCAN+rVV10 in our DFT code relaxed from the learned potential OrbMol's. Some such vapours are largely dimers, and some of these compounds may never have been made.", "series": ["Core levels of compounds of In, as free molecules, changing the ligands", "Core levels of the compounds MMe3, as free molecules, changing the central atom M"], "definition": "A binding energy is the energy that takes one electron out of that atom's core shell, with the other electrons relaxed and the nuclei held, as in the main line of an X-ray photoelectron spectrum (XPS). It counts from the vacuum level. A shift is this line less the other, so that a positive one is a higher binding energy. Its initial-state part is the change in the depth of the shell's Kohn–Sham level without a hole, and its final-state part is the rest, which is negative where the hole is better screened. Satellites, multiplets and vibrations are left out.", "method": "Plane-wave PAW DFT in VASP 6.6.1, in r²SCAN, HSE06, RPBE and PBEsol, all on that one structure, with a cutoff of 450 eV, real-space projectors, Gaussian smearing of 0.05 eV and a cube 16 Å wide, with the Coulomb kernel cut off. The PAW files are In_d, C and H. Each energy is the difference of two self-consistent total energies, with and without the hole (ΔSCF). The hole is spherical and has no spin, and the rest of the core is frozen. The runs have no spin. The electron leaves the molecule. With a hole the bands' fillings are held, with few or no empty bands, so VASP's warnings of too few bands and of their order are expected. The energy is minimised until a step gains under 3 meV, or for at most 40 steps (twice, if those still gain over 30), in PBEsol from the ground state's orbitals, and then in each other functional from the last one's. That aims at the state which grows out of the ground state, though where the hole pulls an empty level down, electrons can drift into it. Charges are Bader's, from critic2, and count the hole's own. They're only a rough guide to a shift, since a hole makes its atom's basin swell, and the border between two atoms of one element moves easily.", "scale": "The calculation gives only differences, so each functional is made to match one measured line of each element, which no shift depends on: In 3d5/2 at 443.9 eV from the Fermi level in indium (as given by the X-Ray Data Booklet), with HSE06 made to match r²SCAN on InMe3 gas instead; C 1s at 290.84 eV in CH4 gas (as given by Wang and Chong, 2025). ", "known_errors": "Our lab check was on free molecules. r²SCAN missed 90 measured shifts between two gases or two atoms of one by 0.14 eV on average, or 7% of their mean size (HSE06 by 0.16 eV, RPBE by 0.21 eV and PBEsol by 0.17 eV), and by 0.8 at most, and had the right sign in 86 of the 86 of 0.2 eV or more. That met our own marks. It didn't cover all of this molecule's elements. The scale of In is set in a metallic crystal, and carries over to other materials less well. On such scales r²SCAN's binding energies of gases were off from measurements by -0.1 to +0.1 eV for Sn, -1.2 to -0.3 eV for Ti, -1.1 to -0.3 eV for Cr, +0.3 to +0.4 eV for Fe and +0.2 to +0.9 eV for Co (at most 0.3%), and no other element was tested. A distance between such a line and another element's has that error too, and shifts between like compounds should be surer. On the molecules by which we chose the PAW files, r²SCAN's shifts differed on average from those of all-electron PySCF, whose whole core relaxes, by 0.04 eV for In (2%; 3 molecules; 0.08 eV in the final-state part alone) and 0.05 eV for C (1%; 10 molecules; 0.03 eV in the final-state part alone). A line also depends on its structure: bonds 0.02 Å shorter moved one molecule's Hf 4f by 0.22 eV.", "second_code": "PySCF repeated the shifts on the same structures, also with a spherical hole that has no spin, but always in the line's own shell, and with the whole core relaxed. Its r²SCAN has all electrons, scalar relativity (X2C), and Dyall's triple-zeta basis, with its core functions on the hole's atom. That missed 84 of our check's measured shifts by 0.14 eV on average, or 7%, where VASP's r²SCAN missed them by 0.13.", "lines": [{"line": "In 3d5/2", "atom": "In1", "which_is": "In bonded to 3 C", "atoms_like_it_with_itself": 1, "bond_lengths_ang": {"C": [2.17, 2.17, 2.17]}, "binding_energy_eV": {"r²SCAN": 450.49, "HSE06": 450.49, "RPBE": 450.4, "PBEsol": 450.5}, "in_r²SCAN": {"bader_charge_without_and_with_the_hole_e": [1.19, 1.56]}}, {"line": "C 1s", "atom": "C2", "which_is": "C bonded to 3 H and In", "atoms_like_it_with_itself": 3, "bond_lengths_ang": {"H": [1.09, 1.09, 1.09], "In": [2.17]}, "binding_energy_eV": {"r²SCAN": 289.35, "HSE06": 289.39, "RPBE": 289.33, "PBEsol": 289.47}, "shifts": [{"from": "free CH4's C bonded to 4 H", "eV": {"r²SCAN": -1.49, "HSE06": -1.45, "RPBE": -1.51, "PBEsol": -1.37}, "initial-state_part_in_r²SCAN_eV": -0.14, "final-state_part_in_r²SCAN_eV": -1.35}], "that_shift_in_PySCF": {"eV": {"r²SCAN": -1.5}}, "in_r²SCAN": {"bader_charge_without_and_with_the_hole_e": [-0.38, -1.2]}}], "agreement_of_the_functionals": {"shifts_whose_sign_they_agree_on": 1, "shifts_whose_sign_they_disagree_on": 0, "their_mean_span": "0.14 eV, or 10% of the shifts' mean size"}, "structure": {"about": "In Å. The atoms with lines are numbered.", "atoms": ["In1 0.00 0.00 0.00", "C2 0.68 1.69 1.18", "C -2.10 -0.54 -0.05", "H -2.26 -1.43 0.56", "H -2.41 -0.79 -1.07", "H -2.73 0.25 0.33", "H -0.03 1.94 1.97", "H 0.77 2.56 0.53", "H 1.65 1.50 1.62", "C 1.45 -1.16 -1.12", "H 2.03 -1.78 -0.44", "H 0.97 -1.80 -1.86", "H 2.15 -0.50 -1.64"]}, "run_times": ["a molecule's ground state and core hole in PySCF, in r²SCAN, 2 runs (13 atoms): 97 to 106 s each on 16 vCPUs (AMD EPYC)."]}